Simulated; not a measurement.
{"formula": "CuCoF4", "space_group": "I4/mcm", "property": "effective masses", "method": {"name": "r²SCAN+U without spin–orbit coupling or phonons, as the bare bands' conductivity masses, averaged over each edge's carriers at 300 K", "program": "The DFT code and BoltzTraP2 26.3.1"}, "notes": ["A carrier's mass is the harmonic mean over directions.", "The distance to the next band is the least at one k-point, among the states within 0.1 eV of the edge.", "A density-of-states mass is that of one band with both spins which would hold as many carriers.", "The moments are held in their order, which a real crystal may have lost at 300 K. Another order, even of nearly the same energy, can halve or double a heavy mass.", "These masses can depend strongly on the U, and with the same U two codes differed by a quarter in one of our tests. Real carriers in such a crystal may hop as small polarons, which are left out.", "Coordinates of k are in the reciprocal axes of the conventional cell.", "The remaining notes are on the crystal's structure and ground state.", "r²SCAN+U can choose the wrong magnetic order, or give one to a crystal that really has none."], "caution": "Some of these results are doubtful; see the notes after them.", "values": {"electron_mass_mₑ": 5.4, "electron_masses_by_direction_mₑ": {"in the ab plane": 11, "along c": 2.6}, "electron_density_of_states_mass_mₑ": 6.0, "effective_density_of_conduction_states_at_300_K_per_cm3": 3.7e+20, "conduction_bottom_at": "Γ", "distance_to_the_next_conduction_band_of_its_spin_eV": 0.0, "distance_to_the_conduction_bottom_of_the_other_spin_eV": 2.46, "hole_mass_mₑ": 18, "hole_masses_by_direction_mₑ": {"in the ab plane": 18, "along c": 17}, "hole_density_of_states_mass_mₑ": 13, "effective_density_of_valence_states_at_300_K_per_cm3": 1.1e+21, "valence_top_at": "zone-boundary point k = (0, 0, 1)", "distance_to_the_next_valence_band_of_its_spin_eV": 0.0, "distance_to_the_valence_top_of_the_other_spin_eV": 0.03}, "structure": {"cell": {"a": 5.041, "c": 9.966}, "sites": [["Cu", "4d", 0, 0.5, 0], ["Co", "4a", 0, 0, 0.25], ["F", "16l", 0.1948, 0.6948, 0.1316]], "relaxed_in": "r²SCAN+U (U = 2.3 eV on Co)", "starting_structure": "a calculated one from the Alexandria database"}, "ground_state": {"method": "r²SCAN+U", "program": "dft", "energy_above_hull_meV_per_atom": 45, "magnetic_order": "ferrimagnetic"}, "notes_on_the_results": {"notes": ["Two bands of one spin meet at the conduction bottom, to within 5 meV.", "HSE06 puts the valence top at Γ, so the holes' masses may differ from these.", "The gap of these bands, 1.81 eV, is well under HSE06's, 3.88, but HSE06 can overstate the gaps of such compounds, so either may be the nearer.", "The remaining notes are on the crystal's structure and ground state.", "Another structure of this formula, one from OQMD in space group Cmmm, lies 26 meV per atom below the crystal.", "The crystal has moments on Cu, which has no U, and in our tests on such compounds the gap in r²SCAN+U was typically a third of HSE06's."], "on_the_method": {"known_error": "We have no test on magnets or on bands as narrow as its electrons' and holes', whose masses depend strongly on the functional and the U, and whose real carriers often hop as small polarons."}}, "run_times": {"this_property": ["r²SCAN+U single point with band energies, 4 runs (12 atoms, 288 k-points, spin-polarised): from 8 s (bands at 50 k-points) to 21 s (bands at 320 k-points) on 16 vCPUs (AMD EPYC), summing to 69 s.", "r²SCAN+U single point with band energies (12 atoms, 288 k-points, bands at 10 k-points, spin-polarised): 16 s on 4 vCPUs (AMD EPYC).", "BoltzTraP2, band interpolation and Boltzmann transport (12 atoms, 8 bands, 275 irreducible k-points): 10 s on 4 vCPUs (AMD EPYC).", "Together these used 20 vCPU-minutes."]}}